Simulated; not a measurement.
{"formula": "ScTiAg4", "space_group": "P4/mmm", "property": "magnetic moments under pressure", "method": {"name": "r²SCAN, from cells of slightly less and more volume with the shape and atoms relaxed, at 0 K", "program": "dft", "known_error": "In our tests of r²SCAN on three strongly magnetic metals, the net moment's fall with pressure was within 12% of the measured one in two of them, but three times too small in YFe₂, and in 29 crystals whose d ln m/d ln V was 1 or more, another meta-GGA found no magnetic order in half, and typically differed by a factor of two in the rest."}, "notes": ["The remaining notes are on the crystal's structure and ground state.", "r²SCAN can give a metal moments that are too large, or that the real one lacks, and can choose the wrong order."], "structure": {"cell": {"a": 3.464, "c": 8.865}, "sites": [["Sc", "1a", 0, 0, 0], ["Ti", "1d", 0.5, 0.5, 0.5], ["Ag", "2g", 0, 0, 0.3374], ["Ag", "2h", 0.5, 0.5, 0.1721]], "relaxed_in": "r²SCAN", "starting_structure": "a calculated one from the Open Quantum Materials Database"}, "values": {"log_moment_slope_with_log_volume": 1.71, "hydrostatic_bulk_modulus_GPa": 108}, "ground_state": {"method": "r²SCAN", "program": "dft", "energy_above_hull_meV_per_atom": 51, "magnetic_order": "antiferromagnetic"}, "notes_on_the_results": {"notes": ["With 2% less and more volume (steps of 0.02 in ln V), and the shape and atoms relaxed, in the same magnetic order, the pressure changes by +2.27 and −2.05 GPa, which is a bulk modulus of 108 GPa. Each 1% of volume changes a by 0.34% and c by 0.31%.", "The integral of the spin density's size, which is 0.18 μB per atom, changes by −3.33% when squeezed and by +3.49% when stretched, so d ln m/d ln V is 1.71."]}, "run_times": {"this_property": ["r²SCAN relaxation in a fixed cell, 5 runs (12 atoms, 392 k-points, spin-polarised): from 22 s to 97 s (both of those: 2 steps) on 16 vCPUs, summing to 4.2 min."]}}